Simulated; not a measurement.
{"formula": "Y3MgIn", "space_group": "Cmcm", "property": "magnetic ground state among collinear orders", "method": {"name": "r²SCAN", "program": "dft", "known_error": "On metals with no moment on V to Ni or in an f shell in our tests, it told rightly whether a magnet has a net moment or is an antiferromagnet in 4 of 7, gave moments to 7 of 18 that have no magnetic order, and made weak magnets' moments several times too large. Its competing phases and elements may have used any of our builds. Put on one zero, their energies agreed within 0.13 meV per atom in nine of ten, but about one magnetic run in fifty ended in another state."}, "notes": ["The moments are spins alone, and a site's is that within a sphere whose radius is about 0.4 of its atom's shortest bond.", "A label such as Y1 counts that element's sites, in the structure's order.", "The polarisation is averaged over about 0.1 eV.", "r²SCAN can give a metal moments that are too large, or that the real one lacks, and can choose the wrong order."], "caution": "Some of these results are doubtful; see the notes after them.", "values": {"magnetic_order": "ferromagnetic", "kind_of_order_is_decided_in_this_method": false, "net_moment_μB_per_formula_unit": 1.23, "magnetisation_T": 0.1, "site_moments_μB": {"Y1": 0.33, "Y2": -0.11, "Y3": 0.34}, "spin_polarisation_at_fermi_level_percent": 3, "list_of_orders": [{"order": "parallel spins", "energy_meV_per_magnetic_atom": 0}, {"order": "spins opposed in half of the Y1–Y1 pairs at 5.30 Å and half of the Y1–Y2 pairs at 5.36 Å (0.3 μB on only half of the Y)", "energy_meV_per_magnetic_atom": 4.9}, {"order": "spins opposed in half of the Y1–Y1 pairs at 5.30 Å (0.3 μB on only 1/3 of the Y)", "energy_meV_per_magnetic_atom": 5.8}, {"order": "the ground state's order", "energy_meV_per_magnetic_atom": 12.0}]}, "structure": {"cell": {"a": 5.299, "b": 20.106, "c": 5.3}, "sites": [["Y", "4c", 0, 0.0592, 0.25], ["Y", "4c", 0, 0.2503, 0.25], ["Y", "4c", 0, 0.4409, 0.25], ["Mg", "4c", 0, 0.8463, 0.25], ["In", "4c", 0, 0.6556, 0.25]], "relaxed_in": "r²SCAN", "starting_structure": "a calculated one from the Alexandria database"}, "ground_state": {"method": "r²SCAN", "program": "dft", "energy_above_hull_meV_per_atom": 10}, "notes_on_the_results": {"notes": ["By their coarse meshes of k-points, the list's energies can be several meV off.", "The magnetic order is undecided, since the lowest states are too close to rank with confidence. One of them has a net moment of 0.2 μB per formula unit, and the values are for another.", "This is the lowest state found from 20 collinear starts. The list's distances and energies, per magnetic atom, are from rougher runs with fewer k-points, on the structure relaxed from parallel spins. An order that turns over less often, as with two layers up and two down, or unevenly, as with one spin in four, lies closer to parallel spins, at +0.1 meV per magnetic atom with the full k-points, but isn't counted as the best other state. The list leaves out further states, from +16.7 up. The atoms that count as magnetic here are 2/3 of the Y."]}}